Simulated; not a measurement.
{"formula": "La6NiGa2", "space_group": "P-62m", "property": "surface energy and work function", "of": {"face": "(1 1 -2 0)", "terminations": ["La, with 2 La at 0.26 Å beneath it as cut", "2 La, with NiGa2 at 1.03 Å beneath it as cut"]}, "method": {"name": "r²SCAN on a slab", "program": "dft", "known_error": "In our r²SCAN tests, work functions were 0.2 eV too low on average and up to 0.7 (37 faces of 16 crystals), and five elements' mean surface energies within 21% of measurement; compounds' are untested."}, "notes": ["The slab has no spin, so any moment that Ni would take up at the face is left out.", "The surface stress is rough: in our test on one face of a metal, it went from 0.8 to 1.9 N/m with the mesh and the thickness.", "The cut breaks 16.7 La–La (3.61 to 3.70 Å), 13.4 La–Ga (3.28 to 3.38 Å) and 1.7 La–Ni (3.59 Å) bonds per nm², for the two new faces together.", "The slab's two sides differ, so its energy and stress are their means, and any pair of numbers is in the order of the terminations.", "The slab is bare and stoichiometric. A learned potential (PET-OMat) chose its cut and starting positions, from which r²SCAN relaxed it, with its middle held. A reconstruction may have been missed, and no other thickness was tried."], "structure": {"cell": {"a": 8.653, "c": 3.986}, "sites": [["La", "3f", 0.4148, 0, 0], ["La", "3g", 0.7628, 0, 0.5], ["Ni", "1a", 0, 0, 0], ["Ga", "2d", "1/3", "2/3", 0.5]], "relaxed_in": "r²SCAN", "starting_structure": "a calculated one from the Alexandria database", "slab": {"atoms": 27, "thickness_A": 13.0, "surface_cell": {"a": 3.99, "b": 14.99, "gamma": 90.0}}}, "values": {"mean_surface_energy_J_per_m2": 0.8, "work_function_eV": [2.91, 2.73], "mean_tensile_surface_stress_averaged_over_directions_N_per_m": 0.9, "outer_atoms_move_out_from_slab_middle_A": [{"La": 0.0}, {"La": 0.13}]}, "ground_state": {"method": "r²SCAN", "program": "dft", "energy_above_hull_meV_per_atom": 42, "magnetic_order": "none"}, "notes_on_the_results": {"notes": ["Another cut of this face gives 0.84 J/m², as the mean of its two sides."]}, "run_times": {"this_property": ["The learned potential PET-OMat, first guess at the structure, which DFT may not use (9 atoms): 12 s on 4 vCPUs (AMD EPYC).", "The learned potential PET-OMat, screening and relaxations of candidate slabs, 3 runs (at most 112 atoms): from 23 s (1 face) to 4.4 min (9 faces) on 16 vCPUs (AMD EPYC), summing to 5.5 min.", "r²SCAN relaxation in a fixed cell, 5 runs (cell with vacuum): from 38 s (18 atoms, 50 k-points, 7 steps) to 3.2 min (36 atoms, 30 k-points, 7 steps) on 16 vCPUs, summing to 9.8 min.", "r²SCAN single point, 6 runs: from 51 s (27 atoms, 49 k-points, cell with vacuum) to 2.6 min (36 atoms, 56 k-points, cell with vacuum) on 16 vCPUs (Intel Xeon), summing to 9.0 min.", "r²SCAN single point, 3 runs (9 atoms): from 75 s (833 k-points) to 3.9 min (882 k-points) on 4 vCPUs (Intel Xeon), summing to 8.9 min.", "Together these used 7.1 vCPU-hours.", "These runs were for 5 cuts of its faces together."]}}